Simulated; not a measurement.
{"series": "The resistance of grain boundaries in Os (hcp): symmetric tilt about [0001]", "what_changes": "the tilt angle, which is 0° on (11-20). A member keeps its usual name, which may be another description of the same boundary.", "about": "These values are gathered from the members' own records, and the series may have further members that aren't given here. A pair of members is compared in the methods that have both. The methods disagree on it if two put it in opposite orders, each by more than any stated margin, and it's otherwise too close to tell if one is within that margin. Signs are counted likewise. A percentage is null where the mean size is within the margin. Agreement between methods doesn't show that they're right.", "quantities": [{"quantity": "the specific resistance at 300 K, in fΩ m²", "methods_and_checks": ["Landauer transmission from plane-wave DFT, in r²SCAN, PBEsol, LAK (the meta-GGA of Lebeda, Aschebrock and Kümmel) and PBEsol+SOC (with spin–orbit coupling), across one flat, ordered boundary that r²SCAN relaxed from potentials' proposals. The resistance leaves out the perfect crystals' ballistic one. This method missed its lab check. As a share of what measured polycrystals show for each boundary crossed, which is itself uncertain by up to twofold, the median resistance of clean coincidence boundaries was about 90% in Al, 20% in Cu and 20% in Ni. Against less certain measurements it was about 50% in Au and 80% in Mo. Aluminium's coherent twin resisted 9 times as much as in its one measurement, in each of two programs. Earlier studies by this method missed too, as real boundaries in bulk metals resisted more than the calculated ones."], "members": [{"member": "Σ7 (21-30)[0001] symmetric tilt boundary, at 21.8°", "note": "In the transmission's longer slab r²SCAN leaves a force of 0.11 eV/Å on a relaxed atom.", "r²SCAN": 1.5, "PBEsol": 1.47, "LAK": 1.67, "PBEsol+SOC": 1.55}, {"member": "Σ13 (31-40)[0001] symmetric tilt boundary, at 32.2°", "note": "In the transmission's longer slab r²SCAN leaves a force of 0.11 eV/Å on a relaxed atom.", "r²SCAN": 1.11, "PBEsol": 1.09, "LAK": 1.19, "PBEsol+SOC": 1.17}], "agreement": {"margin": 0.02, "all methods": {"on_each_member's_sign": {"agree": 2, "disagree": 0}, "on_each_pair's_order": {"agree": 1, "disagree": 0}}, "PBEsol against r²SCAN": {"on_each_member's_sign": {"agree": 2, "disagree": 0}, "on_each_pair's_order": {"agree": 1, "disagree": 0}, "mean_difference": -0.025, "mean_absolute_difference_as_percent_of_the_mean_size": 1.9, "mean_absolute_difference_in_changes_between_members_as_percent_of_their_mean_size": 2.6}, "LAK against r²SCAN": {"on_each_member's_sign": {"agree": 2, "disagree": 0}, "on_each_pair's_order": {"agree": 1, "disagree": 0}, "mean_difference": 0.125, "mean_absolute_difference_as_percent_of_the_mean_size": 9.6, "mean_absolute_difference_in_changes_between_members_as_percent_of_their_mean_size": 23.1}, "PBEsol+SOC against r²SCAN": {"on_each_member's_sign": {"agree": 2, "disagree": 0}, "on_each_pair's_order": {"agree": 1, "disagree": 0}, "mean_difference": 0.055, "mean_absolute_difference_as_percent_of_the_mean_size": 4.2, "mean_absolute_difference_in_changes_between_members_as_percent_of_their_mean_size": 2.6}}}]}